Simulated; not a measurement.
{"material": "amorphous Si₅₉Al₄₁ oxynitride with 47% N", "nominal_atomic_percent": {"Al": 16.71, "N": 27.84, "O": 31.4, "Si": 24.05}, "how_its_cells_were_made": "The learned potential PET-MAD-S 1.6 cooled 6 melts of about 101 atoms (starting temperature 3800 to 4300 K) at 85 to 94 K/ps, with its pressure corrected to DFT's, to 45% of their starting temperature, and then to 300 K in a few ps. VASP, in r²SCAN+rVV10 without spin, then relaxed each glass's atoms and volume at 0 K. Springs kept the hot anions from pairing. So fast a quench leaves more disorder than a real glass has, and the composition may really crystallise or unmix.", "cell": "Number 2 of 6. One cell's values scatter about the glass's.", "atoms_in_the_cell": {"Al": 17, "N": 27, "O": 31, "Si": 23}, "structure": {"method": "A learned potential's quench, last relaxed in r²SCAN+rVV10 by our DFT code.", "cubic_cell_side_angstrom": 10.367, "positions_angstrom": {"Al": [[8.37, 8.78, 8.75], [4.61, 4.17, 5.88], [2.6, 7.84, 9.19], [4.43, 6.7, 6.8], [5.99, 3.38, 3.12], [7.11, 5.44, 5.13], [7.01, 8.49, 5.76], [7.03, 3.14, 7.43], [7.27, 3.39, 0.3], [2.67, 7.03, 4.11], [4.16, 2.5, 0.63], [7.79, 6.07, 2.28], [1.64, 5.33, 9.68], [4.24, 1.7, 6.29], [1.08, 6.27, 6.59], [8.87, 1.85, 8.84], [4.36, 9.55, 5.95]], "N": [[3.22, 1.91, 2.27], [4.22, 0.62, 4.61], [1.52, 1.45, 7.84], [9.55, 0.65, 5.81], [0.92, 4.25, 6.69], [7.07, 4.09, 8.98], [8.52, 6.79, 8.88], [0.27, 5.92, 0.37], [4.08, 7.12, 2.74], [9.72, 0.11, 8.61], [3.93, 0.24, 7.32], [7.48, 1.4, 7.73], [3.13, 6.3, 10.35], [1.72, 3.47, 4.03], [6.0, 9.55, 2.91], [5.84, 6.42, 9.66], [8.71, 2.28, 0.24], [0.73, 7.62, 4.92], [2.77, 5.86, 5.58], [1.15, 6.76, 8.42], [1.34, 0.05, 4.13], [2.05, 9.55, 9.39], [4.47, 3.77, 4.08], [3.11, 3.17, 6.51], [9.78, 1.63, 2.96], [9.46, 6.29, 3.06], [6.68, 10.25, 5.42]], "O": [[7.72, 5.16, 0.77], [3.23, 4.47, 1.85], [5.88, 2.97, 1.38], [8.19, 10.32, 1.37], [4.21, 7.97, 8.39], [0.08, 4.06, 2.15], [3.31, 9.59, 2.47], [3.66, 1.37, 9.77], [6.64, 1.87, 3.67], [1.73, 6.31, 2.56], [7.5, 7.73, 1.91], [0.31, 0.43, 0.79], [7.88, 7.12, 4.97], [9.59, 3.5, 4.78], [6.98, 4.92, 3.43], [7.86, 4.32, 6.25], [4.4, 3.91, 9.98], [5.6, 2.84, 6.45], [9.94, 8.49, 10.01], [3.03, 8.54, 5.18], [6.72, 9.0, 9.24], [3.99, 5.42, 7.92], [8.14, 9.06, 6.99], [8.88, 9.48, 3.64], [5.34, 8.07, 6.09], [4.76, 8.62, 0.55], [5.61, 5.62, 5.96], [1.83, 3.73, 9.17], [9.76, 5.85, 5.93], [1.12, 9.45, 6.75], [9.44, 3.12, 7.68]], "Si": [[2.95, 0.56, 3.3], [0.1, 3.13, 3.48], [9.94, 0.37, 4.12], [0.25, 5.67, 2.02], [7.38, 5.66, 9.5], [0.29, 0.44, 7.17], [2.91, 0.52, 8.64], [1.79, 3.11, 7.71], [7.91, 0.39, 6.51], [9.31, 1.18, 1.33], [9.55, 4.06, 6.33], [5.9, 0.52, 4.05], [1.48, 9.11, 5.23], [10.08, 6.9, 9.49], [0.46, 9.91, 9.83], [3.21, 6.1, 1.7], [3.17, 3.38, 3.1], [5.47, 8.09, 9.56], [4.63, 8.68, 2.18], [4.48, 5.38, 9.47], [2.15, 4.18, 5.5], [9.59, 6.89, 4.61], [7.67, 9.24, 2.44]]}}, "density": {"method": "The volume that VASP's r²SCAN+rVV10 gave after the learned potential's quench.", "known_error": "It was 4% from the measured density (root mean square) in 45 oxide glasses and dense films.", "g_per_cm3": 2.95}, "thermal_conductivity": {"method": "Calculated by the harmonic theory of Allen and Feldman, in r²SCAN+rVV10 without spin, by our plane-wave PAW DFT code. That relaxed the cell's atoms again at its volume, to 0.003 eV/Å, and found its force constants by perturbation theory, at 500 eV and Γ. They were interpolated to 4×4×4 wavevectors, with the long-ranged forces of the Born charges. A mode's diffusivity sums its couplings to the others by the heat flux, and we gave that sum's delta function a Gaussian's standard deviation of 1.7 meV, which is four spacings of the lower half of the modes. The modes have Bose–Einstein statistics, and the structure is frozen at every temperature. Anharmonicity, the long free paths of sound waves, any electrons' heat and a film's interfaces are left out.", "known_error": "It usually reads low, and it failed its check on films. For about 55 bulk oxide glasses at room temperature, it gave a median 0.8 of the measured value, and 0.65 to 1.1 for eight in ten. About a quarter of those were measured as diffusivities, which we multiplied by our own heat capacities. For 19 oxide and nitride films the median was 0.8 too, but that range was 0.5 to 1.6, and it predicted the changes between one laboratory's films no better than assuming none. In–Zn and In–Ga–Zn oxides read 0.45 to 0.75, and no oxide of Hf or Zr could be checked. Other temperatures are nearly unchecked, and the cold values can be much lower still, as Si₃N₄'s was at 100 K.", "at_300_k_w_per_m_k": 1.32, "along_x_y_and_z_at_300_k_w_per_m_k": [1.33, 1.41, 1.22], "by_temperature_w_per_m_k": {"100 K": 0.507, "150 K": 0.803, "200 K": 1.03, "250 K": 1.2, "300 K": 1.32, "400 K": 1.49, "500 K": 1.59, "600 K": 1.65}}, "dielectric_response": {"method": "Perturbation theory in r²SCAN+rVV10 by our DFT code, on a shifted 2×2×2 mesh, with the ions' part from the harmonic modes at Γ. One soft mode can dominate that part in a cell.", "known_error": "These weren't themselves checked against measurements. In 356 oxide cells both constants were a median 2% above those of a method in VASP, whose static constant erred by about 25% against measured oxides. That one was 1.6 to 1.8 times too high for five of nine films with much La or Zr, and only 0.4 to 0.6 of the four highest measured constants, those of Nb₂O₅, SrTa₂O₆, LaLuO₃ and a bismuth borate.", "electronic_dielectric_constant": 3.28, "static_dielectric_constant": 8.73, "mean_born_charges_e": {"Al": 2.79, "N": -2.26, "O": -1.94, "Si": 3.19}}, "run_times": ["r²SCAN+rVV10 relaxation, perturbation theory with a field and Allen–Feldman sums in our DFT code (98 atoms): 330 s on 16 vCPUs (AMD EPYC)."]}